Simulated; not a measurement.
{"formula": "Cu3N", "space_group": "Pm-3m", "property": "point defect", "of": {"defect": "interstitial N"}, "method": {"name": "r²SCAN supercell at one k-point, searched from several starting structures in PBEsol, corrected for its size, and set against HSE06's band edges", "program": "VASP 6.6.1, with our DFT code for the band edges and the permittivity, and pydefect 0.10.1 for the correction", "known_error": "This sort of defect wasn't checked systematically, but donors' levels deeper than 0.1 eV were 0.4 eV from measured ones on average, and anion vacancies' 0.6 eV; formation energies were 0.5 eV off for Schottky and Frenkel pairs, nearly all in halides, and a like calculation of neutral oxygen vacancies was 0.8 eV off."}, "notes": ["Aligned by the mean electrostatic potential, HSE06's valence-band top lies 0.70 eV below r²SCAN's, and its conduction-band bottom 0.09 eV below r²SCAN's, whose gap is 0.25 eV with the supercell's settings. Unless it is said below, a deep level stays put while those edges move, so its depth changes by that edge's shift.", "Only the nearest neighbours are listed, so longer bonds may be left out."], "caution": "Some of these results are doubtful; see the notes after them.", "structure": {"cell": {"a": 3.788}, "sites": [["Cu", "3c", 0, 0.5, 0.5], ["N", "1b", 0.5, 0.5, 0.5]], "relaxed_in": "r²SCAN", "starting_structure": "a measured one from the Crystallography Open Database"}, "values": {"host_band_gap_eV": 0.87, "stable_charges": [1], "further_charges_may_be_stable": true, "transition_levels": [], "formation_energy_with_fermi_level_at_valence_band_top_eV": {"+1": 3.45}, "formation_energy_with_fermi_level_in_mid_gap_eV": 3.88, "growth_for_these_energies": {"chemical_potentials_from_elements_at_0_K_eV": {"N": 0.0}, "in_equilibrium_with": ["the phases into which the crystal would decompose, in its place", "elemental Cu"]}}, "ground_state": {"method": "r²SCAN", "program": "our DFT code", "energy_above_hull_meV_per_atom": 242, "magnetic_order": "none"}, "notes_on_the_results": {"notes": ["Charges from +1 to −3 were calculated, in a supercell of 64 atoms whose images lie 10.7 Å apart. There, at one mean-value k-point, away from Γ, VASP relaxed 14 defect structures with PBEsol, and then, with r²SCAN, the best at each charge that the defect held. A relaxation stops, often at its first step in the second functional, once it is predicted to gain under 4 meV more in the first or 8 meV in the second, and that gain is counted. One that runs out of steps may have up to 50 meV left. The size correction (after Kumagai and Oba) uses a static permittivity of 12.9.", "At a charge of −1, it has 6 Cu at 2.01 to 2.42 Å, and 3 Cu atoms have moved 0.7 to 0.8 Å towards it. At a charge of +1, it has 1 N at 1.38 Å.", "By these energies the crystal can't form from N₂ at 1000 K and 1 bar (−1.03 eV for N), so, of the growths that its competing phases allow, the one that needs the least of that gas is taken, whether or not it is the best. These energies put the crystal 238 meV per atom above its competing phases of other formulas, so it is taken as level with them, which narrows the chemical potentials' range or fixes them.", "The energy at a charge of −1 turns on whether one of its orbitals shifts with a band edge from r²SCAN to HSE06, so neither that nor its levels are settled. Whether a charge more negative than +1 is stable isn't known, since that turns on an energy that this method can't give.", "These numbers aren't settled, and are only for information. With the Fermi level at the valence-band top, the formation energy came out at 4.83 eV at a charge of −1, 6.24 eV at −2 and 8.61 eV at −3. Counted from the valence-band top, the runs put the level (+1/−1) at 0.69 eV.", "No growth is in equilibrium with so unstable a crystal. Its own atoms' chemical potentials are on average 0.24 eV higher than those that are used, and one element's may be several times that, which would shift the formation energies, but not the levels.", "The remaining notes are on the crystal's structure and ground state.", "Learned potentials relaxed some other structures of this formula and put them higher, and DFT didn't calculate them, so one may still be lower.", "In r²SCAN, a gap as narrow as this crystal's is often half the real one, or less."]}, "run_times": {"this_property": ["Our DFT code, r²SCAN single point (4 atoms, 256 k-points): 4 s on 4 vCPUs (AMD EPYC).", "Our DFT code, HSE06 single point with band energies (4 atoms, 256 k-points, bands at 1 k-point): 12 s on 16 vCPUs (AMD EPYC).", "Our DFT code, HSE06 single point (4 atoms, 256 k-points): 6 s on 16 vCPUs (AMD EPYC).", "Our DFT code, r²SCAN single point with band energies (4 atoms, 500 k-points, bands at 4 k-points): 5 s on 4 vCPUs (AMD EPYC).", "Our DFT code, r²SCAN DFPT Γ-point phonons, permittivity and Born charges with their ground state (4 atoms, 500 k-points, 5,324-point k-mesh for the density and further k-points of its own for the field's response): 89 s on 4 vCPUs (Intel Xeon).", "pydefect, finite-size charge corrections, 16 runs: 2 to 4 s each on 4 vCPUs (AMD EPYC), summing to 47 s.", "Its runs, timed or not, include those on the perfect crystal, and any on an element, but not those behind its hull of competing phases."]}}